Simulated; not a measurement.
{"formula": "HgCd3Se4", "space_group": "Pmn2_1", "property": "point defect", "of": {"defect": "Cd vacancy", "site": ["Cd", "4b", 0.25, 0.6665, 0.0006]}, "method": {"name": "r²SCAN+rVV10 supercell at one k-point, searched from several starting structures in PBEsol, corrected for its size, and set against HSE06's band edges", "program": "VASP 6.6.1, with our DFT code for the band edges and the permittivity, and pydefect 0.10.1 for the correction", "known_error": "This sort of defect wasn't checked systematically, but donors' levels deeper than 0.1 eV were 0.4 eV from measured ones on average, and anion vacancies' 0.6 eV, and localised holes were up to 0.8 eV too deep; formation energies were 0.5 eV off for Schottky and Frenkel pairs, nearly all in halides, and a like calculation of neutral oxygen vacancies was 0.8 eV off."}, "notes": ["Charges from +4 to −2 were calculated, in a supercell of 48 atoms whose images lie 10.3 Å apart. There, at one mean-value k-point, away from Γ, VASP relaxed 55 defect structures with PBEsol, and then, with r²SCAN+rVV10, the best at each charge that the defect held. A relaxation stops, often at its first step in the second functional, once it is predicted to gain under 4 meV more in the first or 8 meV in the second, and that gain is counted. One that runs out of steps may have up to 50 meV left. The size correction (after Kumagai and Oba) uses a static permittivity of 11.6 to 12.4 by axis. Of two sites it is on the one that is lowest at a charge of −2, by 0.01 eV in PBEsol. Its other charges were started only there, and on another site its levels may differ.", "The remaining notes are on the crystal's structure and ground state.", "Without spin–orbit coupling, a narrow gap in r²SCAN+rVV10 of a compound of Sb, Te, Hg or Tl can be too wide as well as too narrow.", "With spin–orbit coupling a gap in r²SCAN+rVV10 is usually too narrow, so it needn't be nearer the real one than the gap without."], "caution": "Some of these results are doubtful; see the notes after them.", "values": {"host_band_gap_eV": 1.14, "stable_charges": [2, 0, -1, -2], "transition_levels": [{"charges": "+2/0", "above_valence_band_eV": 0.24, "below_conduction_band_eV": 0.89}, {"charges": "0/-1", "above_valence_band_eV": null, "below_conduction_band_eV": null}, {"charges": "-1/-2", "above_valence_band_eV": 0.64, "below_conduction_band_eV": 0.5, "kind": "hole localised at the defect"}], "formation_energy_with_fermi_level_at_valence_band_top_eV": {"+4": 1.84, "+3": 1.47, "+2": 1.31, "+1": 2.3, "0": 1.8, "-1": 2.22, "-2": 2.86}, "formation_energy_with_fermi_level_in_mid_gap_eV": 1.65, "growth_for_these_energies": {"favours_the_defect": "most", "chemical_potentials_from_elements_at_0_K_eV": {"Cd": -1.45}, "in_equilibrium_with": ["the phases into which the crystal would decompose, in its place", "elemental Se", "solid CdSe from the Materials Project"]}, "opposite_growth": {"chemical_potentials_from_elements_at_0_K_eV": {"Cd": -0.95}, "in_equilibrium_with": ["the phases into which the crystal would decompose, in its place", "elemental Hg", "solid CdSe from the Materials Project", "solid HgSe from the Materials Project"], "adds_to_formation_energy_eV": 0.51}, "unpaired_electrons": {"+2": 0, "0": 0, "-1": 1, "-2": 0}, "capture_of_a_carrier": {"charge_before": -1, "captures": "electron", "zero_phonon_line_eV": 0.5, "relaxation_energy_eV": 0.43, "mean_phonon_energy_meV": 11, "huang_rhys_factor": 39.0, "classical_barrier_to_nonradiative_capture_eV": 0.0, "emission_peak_if_radiative_eV": null, "emission_width_at_300_K_eV": null}}, "structure": {"cell": {"a": 8.643, "b": 7.488, "c": 7.061}, "sites": [["Hg", "2a", 0, 0.1661, 0], ["Cd", "2a", 0, 0.8335, 0.5008], ["Cd", "4b", 0.25, 0.6665, 0.0006], ["Se", "2a", 0, 0.1665, 0.6222], ["Se", "2a", 0, 0.8311, 0.1261], ["Se", "4b", 0.2485, 0.6658, 0.626]], "relaxed_in": "r²SCAN+rVV10", "starting_structure": "a calculated one from the Alexandria database"}, "ground_state": {"method": "r²SCAN+rVV10", "program": "our DFT code", "energy_above_hull_meV_per_atom": 11, "magnetic_order": "none"}, "notes_on_the_results": {"notes": ["Aligned by the mean electrostatic potential, HSE06's valence-band top lies 0.26 eV below r²SCAN+rVV10's, and its conduction-band bottom 0.26 eV above r²SCAN+rVV10's, whose gap is 0.62 eV with the supercell's settings. These values leave out spin–orbit coupling, which narrows the ground state's gap by 0.11 eV. Unless it is said below, a deep level stays put while those edges move, so its depth changes by that edge's shift.", "The level (+2/0) takes more than one electron at once (negative U), and there the charge +1 lies 0.74 eV higher. The level (0/−1) isn't settled, since if the localised hole comes out too deep, it comes out too near the valence band. The crossing (0/−2) doesn't depend on that, and lies 0.53 eV above the valence-band top. At the level (−1/−2) the hole is localised on a single Se (one with 2 Cd and 1 Hg neighbours). Its energy is taken from the orbital that it empties, in the distorted cell with that orbital filled, since r²SCAN would spread it out, and moves with the valence-band top from r²SCAN to HSE06.", "At a charge of −2, its 4 nearest Se (at first 2.64 Å away) move about 0.3 Å inwards. At a charge of 0, one Se atom nearby moves 1.0 Å towards the site, and then has 1 Se at 2.41 Å, 1 Hg at 2.70 Å and 1 Cd at 2.71 Å, while one other Se atom moves 0.9 Å towards the site. At a charge of +2, one Se atom nearby moves 3.3 Å, into the empty site, and then has 3 Se at 2.51 to 2.60 Å. At a charge of −1 the defect has the localised hole. 56% of its orbital is on one Se, with 9% on another Se nearby. The first Se's bond to Hg, of 2.60 Å, lengthens by 0.12 Å, and its 2 bonds to Cd, of 2.61 Å, lengthen by 0.06 Å. The Se moves 0.44 Å relative to those neighbours.", "At a charge of +4 it or the atoms near it can rearrange, but the best such structure that was found misses being stable by 0.53 eV where it comes nearest: one Se atom nearby moves 2.6 Å, into the empty site, and then has 3 Se at 2.38 to 2.42 Å.", "These energies put the crystal 11 meV per atom above its competing phases of other formulas, which is within the functional's error, so it is taken as level with them, which narrows the chemical potentials' range or fixes them.", "At a charge of −1 the defect can capture an electron from the conduction-band bottom, which frees 0.50 eV. The atoms then move, by 7.7 amu^½ Å in mass-weighted distance, and give 0.43 eV to phonons, so the emission peaks at 0.07 eV. Of that relaxation, 0.10 eV is the correction for the cell's size, mostly for the ions' polarisation beyond it. The motion and its forces are only those within the cell. By the forces that set off that motion, the phonons' mean energy is 11 meV, and so the Huang–Rhys factor is 39. That makes the band 0.16 eV wide at half its height in the cold, and 0.35 eV at 300 K. The two states' parabolas cross 0.00 eV up, which is the classical barrier to capture without light. Any error in HSE06's gap passes into these energies. Stiff modes rule the phonons' mean energy, so the Huang–Rhys factor is a lower bound. By these energies so much of what the capture frees goes to phonons that it would hardly give light, so its peak and width are only for information. In our tests in GaN, this method's emission peaks were 0.15 to 0.9 eV too low.", "At a charge of 0 or above, the vacancy's holes can bond the anions around it in many ways. So further starting structures brought those anions together, or moved one towards the empty site. The most promising new structures, if any, were also relaxed in r²SCAN+rVV10, and count where it finds them clearly lower. A still lower one isn't ruled out. That near the valence-band top, and at so high a charge, (+2/0) may not lie in the gap at all, given the error of the correction for the cell's size.", "These numbers aren't settled, and are only for information. Counted from the valence-band top, the runs put the level (0/−1) at 0.42 eV.", "At a charge of +3, where it isn't stable, the last carriers may be the band's own, which only so small a cell holds near the defect. The level (+2/0) lies inside r²SCAN's own valence band, and would leave the gap if it moved with that edge to HSE06's. The charge −1 is stable by only 0.11 eV, which is within this method's error, so it may not be stable at all. At a charge of +2 it has in effect become Se on Cd's site beside a vacancy of Se. No barrier to that change was calculated, so a plain vacancy may persist, with other levels. Only the nearest neighbours are listed, so longer bonds may be left out.", "Another form of this crystal is 1 meV per atom lower, so this one may be unstable to a distortion that this supercell can't hold.", "The remaining notes are on the crystal's structure and ground state.", "The ground state's band edges weren't searched for again with spin–orbit coupling, so its gap with that may be too wide."]}, "run_times": {"this_property": ["Our DFT code, r²SCAN single point, 2 runs (16 atoms): 14 s (24 k-points) and 29 s (96 k-points) on 4 vCPUs (AMD EPYC).", "Our DFT code, r²SCAN single point with band energies (16 atoms, 54 k-points, bands at 90 k-points): 44 s on 16 vCPUs (AMD EPYC).", "Our DFT code, r²SCAN single point with band energies (16 atoms, 54 k-points, bands at 4 k-points): 20 s on 4 vCPUs (AMD EPYC).", "Our DFT code, HSE06 single point (16 atoms, 36 k-points): 2.6 min on 32 vCPUs (AMD EPYC).", "Our DFT code, r²SCAN single point with band energies (16 atoms, 54 k-points, bands at 4 k-points): 40 s on 4 vCPUs (AMD EPYC).", "Our DFT code, r²SCAN DFPT Γ-point phonons, permittivity and Born charges with their ground state (16 atoms, 96 k-points, further k-points of its own for the field's response): 5.3 min on 16 vCPUs (AMD EPYC).", "pydefect, finite-size charge corrections, 53 runs: 2 to 4 s each on 4 vCPUs, summing to 1.9 min.", "Its runs, timed or not, include those on the perfect crystal, and any on an element, but not those behind its hull of competing phases."]}}